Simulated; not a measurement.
{"formula": "Hf3Zn4Ga2", "space_group": "C2/m", "property": "optical response and colour of a metal", "method": {"name": "r²SCAN", "program": "dft", "known_error": "In our tests on 21 metals, its reflectance near 633 nm missed the measured one by 4 percentage points in the median, but by 19 to 28 in copper, TiN and AuAl₂, and in an earlier test by 38 in VN."}, "notes": ["The spectrum is that of independent particles, without local fields or spin–orbit coupling. The free electrons' damping isn't calculated, but taken as 0.1 eV. The transitions between bands are smeared by 0.1 eV, and their lifetimes, which would smooth peaks and dips, are left out.", "A reflectance is a flat surface's at normal incidence, and the colour is that of its mirror reflection in daylight. They and ε are means over polarisations. The film is free-standing and has that mean ε, and the sunlight is AM1.5G. The sphere is far smaller than the wavelength, and a value for a range is a mean over photon energy.", "The lowest plasmon is taken as the first energy at which ε₁ rises through zero with an ε₂ under 2, or under 5 if that zero is sharp. The strongest peak of energy loss can lie far higher. Over 8 eV ε₁ often grazes zero, so the plasmon can be many eV wide, and another zero could have counted. Its energy hasn't been tested against measurement."], "values": {"unscreened_plasma_energy_of_free_electrons_eV": 4.14, "least_unscreened_plasma_energy_over_polarisations_eV": 3.44, "polarisation_of_plasmon_and_onset": "in the direction in which the crystal conducts best", "lowest_plasmon_eV": 15.9, "interband_onset_eV": null, "reflectance_percent": {"450 nm": 43, "550 nm": 49, "633 nm": 50, "650 nm": 50}, "permittivity_at_633_nm": {"ε1": 5.0, "ε2": 19}, "interband_ε2": {"0.5 eV": 19, "0.75 eV": 21, "1 eV": 22, "1.25 eV": 22, "1.5 eV": 22, "2 eV": 19, "3 eV": 13, "5 eV": 13}, "colour_CIELAB": {"L*": 75, "a*": -1, "b*": 6, "C*": 6}, "sunlight_absorbed_by_an_opaque_piece_percent": 49, "daylight_through_a_10_nm_film_percent": 26, "width_of_hyperbolic_range_eV": 0.0, "absorption_of_a_small_sphere_in_water_um2_per_um3": {"400 to 700 nm": 14, "700 to 1350 nm": 5.4}, "mean_interband_ε2_from_800_to_2500_nm": 21}, "structure": {"cell": {"a": 9.718, "b": 4.256, "c": 8.019, "beta": 116.15}, "sites": [["Hf", "2a", 0, 0, 0], ["Hf", "4i", 0.3318, 0, 0.3346], ["Zn", "4i", 0.0497, 0, 0.3854], ["Zn", "4i", 0.2743, 0, 0.944], ["Ga", "4i", 0.3902, 0, 0.7243]], "relaxed_in": "r²SCAN", "starting_structure": "a calculated one from the Alexandria database"}, "ground_state": {"method": "r²SCAN", "program": "dft", "energy_above_hull_meV_per_atom": 1, "magnetic_order": "none"}, "notes_on_the_results": {"notes": ["The free electrons' plasma energy is 4.14 eV (5.2 at 45° from a, 3.6 at 19° from c and 3.4 along b). The plasmon is given for light polarised in the direction in which the crystal conducts best. That polarisation's ε₁ first rises through zero at 1.24 eV, but with an ε₂ of 23 that is too damped to count as a plasmon. The lowest zero that is sharp, or has little loss, is the plasmon at 15.90 eV.", "Up to 8 eV, the mean ε₂ of the transitions between bands has a local peak of 18 at 3.9 eV. For light polarised in the direction in which the crystal conducts best, the ε₂ of the transitions between bands is already over 1 at 0.3 eV, the lowest energy that is looked at, so no onset is given. A clear window, in which it stays under 1 just above the plasmon, is looked for only where the plasmon lies under 5 eV.", "At 633 nm, by axis, ε is −0.72 + 20i at 51° from a, 7.4 + 19i at 25° from c and 8.1 + 18i along b. Depending on the polarisation, the reflectance runs from 48 to 55%, a contrast of 7 points.", "The absorption of a small sphere of it in water has no strong, clear peak between 0.5 and 5 eV, but rises to 41 μm² per μm³ by 5 eV. The sphere's plasmon needs ε₁ near −3.5 and a small ε₂.", "From 1.90 eV to 2.53 eV, ε₁ is negative for one polarisation and positive for another, and that is the widest of several such stretches. But to count as hyperbolic it has to be larger in size than ε₂ in both, and no such range is 0.05 eV wide. Within that stretch it comes nearest at 2.20 eV, where ε is −1.7 + 17i at 50° from a and 6.7 + 18i along b."]}, "run_times": {"this_property": ["r²SCAN single point with independent-particle optics (9 atoms, 400 k-points, 200-point k-mesh for the optics, 137 bands, k·p interpolation between the k-points): 2.5 min on 4 vCPUs (AMD EPYC)."]}}